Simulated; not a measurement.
{"series": "The ions of WCp(CO)ₙ, in the gas", "what_changes": "the number of CO ligands, n", "about": "These values are gathered from the members' own records, and the series may have further members that aren't given here. A pair of members is compared in the methods that have both. The methods disagree on it if two put it in opposite orders, each by more than any stated margin, and it's otherwise too close to tell if one is within that margin. Signs are counted likewise. A percentage is null where the mean size is within the margin. Agreement between methods doesn't show that they're right.", "quantities": [{"quantity": "the vertical ionisation energy, in eV", "methods_and_checks": ["Single points in PySCF, in a triple-zeta basis with diffuse functions (quadruple zeta for CCSD(T)), on ωB97X-D3(BJ) structures, with a shared spin–orbit shift and, unless the value is vertical, zero-point energy. A member may never have been made. The check that follows covers only the members that are marked as within it. On 24 measured vertical ionisation energies of transition metals' compounds (d⁰ and d¹⁰ halides and oxides, metallocenes and two carbonyls), ωB97M-V is off by a mean of 0.22 eV (2.3%), which passes the limit of 5% that was set beforehand, as do its trends."], "members": [{"member": "WCp", "note": "The sextet of WCp lies too close to its quartet to be sure of its spin. WCp keeps 1 imaginary mode, of up to 73i cm⁻¹, which pushing the atoms that way didn't remove.", "ωB97M-V": 6.05, "PBE0-D3(BJ)": 6.18, "r²SCAN-D4": 6.24, "B2GP-PLYP-D3(BJ)": 6.1, "CCSD(T)": 6.19}, {"member": "WCp(CO)", "note": "The methods disagree on the spin of WCp(CO): the doublet is lower in B2GP-PLYP-D3(BJ), by up to 0.29 eV. The relaxed WCp(CO) is taken as the sextet in every method.", "ωB97M-V": 7.08, "PBE0-D3(BJ)": 7.09, "r²SCAN-D4": 7.09, "B2GP-PLYP-D3(BJ)": 6.95, "CCSD(T)": 7.05}, {"member": "WCp(CO)2", "note": "The methods disagree on the spin of WCp(CO)2: the doublet is lower in r²SCAN-D4 and B2GP-PLYP-D3(BJ), by up to 0.10 eV. The relaxed WCp(CO)2 is taken as the quartet in every method. ", "ωB97M-V": 7.19, "PBE0-D3(BJ)": 7.25, "r²SCAN-D4": 7.25, "B2GP-PLYP-D3(BJ)": 7.13}], "agreement": {"margin": 0.05, "all methods": {"on_each_member's_sign": {"agree": 3, "disagree": 0}, "on_each_pair's_order": {"agree": 3, "disagree": 0}}, "PBE0-D3(BJ) against ωB97M-V": {"on_each_member's_sign": {"agree": 3, "disagree": 0}, "on_each_pair's_order": {"agree": 3, "disagree": 0}, "mean_difference": 0.0667, "mean_absolute_difference_as_percent_of_the_mean_size": 1.0, "mean_absolute_difference_in_changes_between_members_as_percent_of_their_mean_size": 10.5}, "r²SCAN-D4 against ωB97M-V": {"on_each_member's_sign": {"agree": 3, "disagree": 0}, "on_each_pair's_order": {"agree": 3, "disagree": 0}, "mean_difference": 0.0867, "mean_absolute_difference_as_percent_of_the_mean_size": 1.3, "mean_absolute_difference_in_changes_between_members_as_percent_of_their_mean_size": 15.8}, "B2GP-PLYP-D3(BJ) against ωB97M-V": {"on_each_member's_sign": {"agree": 3, "disagree": 0}, "on_each_pair's_order": {"agree": 3, "disagree": 0}, "mean_difference": -0.0467, "mean_absolute_difference_as_percent_of_the_mean_size": 1.2, "mean_absolute_difference_in_changes_between_members_as_percent_of_their_mean_size": 15.8}, "CCSD(T) against ωB97M-V": {"on_each_member's_sign": {"agree": 2, "disagree": 0}, "on_each_pair's_order": {"agree": 1, "disagree": 0}, "mean_difference": 0.055, "mean_absolute_difference_as_percent_of_the_mean_size": 1.3, "mean_absolute_difference_in_changes_between_members_as_percent_of_their_mean_size": 16.5}}}, {"quantity": "the adiabatic ionisation energy, in eV", "methods_and_checks": ["Single points in PySCF, in a triple-zeta basis with diffuse functions (quadruple zeta for CCSD(T)), on ωB97X-D3(BJ) structures, with a shared spin–orbit shift and, unless the value is vertical, zero-point energy. A member may never have been made. Each ion has the lowest form that any start reached. Other isomers weren't searched for, and may lie lower. The check that follows covers only the members that are marked as within it. On 23 measured adiabatic ionisation energies of transition metals' compounds (small oxides, carbonyls, Cp compounds and three monofluorides), ωB97M-V is off by a mean of 0.22 eV (2.9%), which passes the limit of 5% that was set beforehand, as do its trends."], "members": [{"member": "WCp", "note": "The methods disagree on the spin of WCp⁺: the triplet is lower in B2GP-PLYP-D3(BJ), by up to 0.04 eV. The relaxed WCp⁺ is taken as the quintet in every method. With the spin–orbit shift, which the relaxation lacks, the relaxed WCp⁺ is 0.10 eV higher than at the neutral's structure, so it may not be the lowest form. Its own record has more doubts.", "ωB97M-V": 6.2, "PBE0-D3(BJ)": 6.23, "r²SCAN-D4": 6.22, "B2GP-PLYP-D3(BJ)": 6.3, "CCSD(T)": 6.32}, {"member": "WCp(CO)", "note": "The methods disagree on the spin of WCp(CO): the doublet is lower in B2GP-PLYP-D3(BJ), by up to 0.29 eV. The relaxed WCp(CO) is taken as the sextet in every method.", "ωB97M-V": 6.49, "PBE0-D3(BJ)": 6.52, "r²SCAN-D4": 6.59, "B2GP-PLYP-D3(BJ)": 6.27, "CCSD(T)": 6.48}, {"member": "WCp(CO)2", "note": "The methods disagree on the spin of WCp(CO)2: the doublet is lower in r²SCAN-D4 and B2GP-PLYP-D3(BJ), by up to 0.10 eV. The relaxed WCp(CO)2 is taken as the quartet in every method. Its own record has more doubts.", "ωB97M-V": 6.81, "PBE0-D3(BJ)": 6.92, "r²SCAN-D4": 6.96, "B2GP-PLYP-D3(BJ)": 6.77}], "agreement": {"margin": 0.05, "all methods": {"on_each_member's_sign": {"agree": 3, "disagree": 0}, "on_each_pair's_order": {"agree": 2, "disagree": 0, "too_close_to_tell": 1}}, "PBE0-D3(BJ) against ωB97M-V": {"on_each_member's_sign": {"agree": 3, "disagree": 0}, "on_each_pair's_order": {"agree": 3, "disagree": 0}, "mean_difference": 0.0567, "mean_absolute_difference_as_percent_of_the_mean_size": 0.9, "mean_absolute_difference_in_changes_between_members_as_percent_of_their_mean_size": 13.1}, "r²SCAN-D4 against ωB97M-V": {"on_each_member's_sign": {"agree": 3, "disagree": 0}, "on_each_pair's_order": {"agree": 3, "disagree": 0}, "mean_difference": 0.09, "mean_absolute_difference_as_percent_of_the_mean_size": 1.4, "mean_absolute_difference_in_changes_between_members_as_percent_of_their_mean_size": 21.3}, "B2GP-PLYP-D3(BJ) against ωB97M-V": {"on_each_member's_sign": {"agree": 3, "disagree": 0}, "on_each_pair's_order": {"agree": 2, "disagree": 0, "too_close_to_tell": 1}, "mean_difference": -0.0533, "mean_absolute_difference_as_percent_of_the_mean_size": 1.8, "mean_absolute_difference_in_changes_between_members_as_percent_of_their_mean_size": 52.5}, "CCSD(T) against ωB97M-V": {"on_each_member's_sign": {"agree": 2, "disagree": 0}, "on_each_pair's_order": {"agree": 1, "disagree": 0}, "mean_difference": 0.055, "mean_absolute_difference_as_percent_of_the_mean_size": 1.0, "mean_absolute_difference_in_changes_between_members_as_percent_of_their_mean_size": 44.8}}}, {"quantity": "the adiabatic electron affinity, in eV", "methods_and_checks": ["Single points in PySCF, in a triple-zeta basis with diffuse functions (quadruple zeta for CCSD(T)), on ωB97X-D3(BJ) structures, with a shared spin–orbit shift and, unless the value is vertical, zero-point energy. A member may never have been made. Each ion has the lowest form that any start reached. Other isomers weren't searched for, and may lie lower. The check that follows covers only the members that are marked as within it. On 36 measured adiabatic electron affinities of transition metals' compounds (mostly oxides and carbonyls, with only two halides), ωB97M-V is off by a mean of 0.20 eV (9.8%), which passes the limit of 12% that was set beforehand, as do its trends."], "members": [{"member": "WCp", "note": "It's within the check. The methods disagree on the spin of WCp⁻: the singlet is lower in B2GP-PLYP-D3(BJ), by up to 0.04 eV. The relaxed WCp⁻ is taken as the triplet in every method. In B2GP-PLYP-D3(BJ) the vertical affinity is above the adiabatic one, by up to 0.11 eV in electronic energy, which a method's own lowest structures and states couldn't give. These are single points on ωB97X-D3(BJ)'s, so at least one of the two values is poor there. Its own record has more doubts.", "ωB97M-V": 0.8, "PBE0-D3(BJ)": 0.68, "r²SCAN-D4": 0.79, "B2GP-PLYP-D3(BJ)": 0.71, "CCSD(T)": 1.02}, {"member": "WCp(CO)", "note": "It's within the check. The methods disagree on the spin of WCp(CO): the doublet is lower in B2GP-PLYP-D3(BJ), by up to 0.29 eV. The relaxed WCp(CO) is taken as the sextet in every method. The methods disagree on the spin of WCp(CO)⁻: the triplet is lower in r²SCAN-D4, by up to 0.02 eV. The relaxed WCp(CO)⁻ is taken as the singlet in every method. Its own record has more doubts.", "ωB97M-V": 0.98, "PBE0-D3(BJ)": 1.05, "r²SCAN-D4": 1.12, "B2GP-PLYP-D3(BJ)": 1.44, "CCSD(T)": 1.33}, {"member": "WCp(CO)2", "note": "It's within the check. The methods disagree on the spin of WCp(CO)2: the doublet is lower in r²SCAN-D4 and B2GP-PLYP-D3(BJ), by up to 0.10 eV. The relaxed WCp(CO)2 is taken as the quartet in every method. The methods disagree on the spin of WCp(CO)2⁻: the singlet is lower in B2GP-PLYP-D3(BJ), by up to 0.20 eV. The relaxed WCp(CO)2⁻ is taken as the triplet in every method. Its own record has more doubts.", "ωB97M-V": 1.47, "PBE0-D3(BJ)": 1.65, "r²SCAN-D4": 1.81, "B2GP-PLYP-D3(BJ)": 1.82}], "agreement": {"margin": 0.05, "all methods": {"on_each_member's_sign": {"agree": 3, "disagree": 0}, "on_each_pair's_order": {"agree": 3, "disagree": 0}}, "PBE0-D3(BJ) against ωB97M-V": {"on_each_member's_sign": {"agree": 3, "disagree": 0}, "on_each_pair's_order": {"agree": 3, "disagree": 0}, "mean_difference": 0.0433, "mean_absolute_difference_as_percent_of_the_mean_size": 11.4, "mean_absolute_difference_in_changes_between_members_as_percent_of_their_mean_size": 44.8}, "r²SCAN-D4 against ωB97M-V": {"on_each_member's_sign": {"agree": 3, "disagree": 0}, "on_each_pair's_order": {"agree": 3, "disagree": 0}, "mean_difference": 0.157, "mean_absolute_difference_as_percent_of_the_mean_size": 15.1, "mean_absolute_difference_in_changes_between_members_as_percent_of_their_mean_size": 52.2}, "B2GP-PLYP-D3(BJ) against ωB97M-V": {"on_each_member's_sign": {"agree": 3, "disagree": 0}, "on_each_pair's_order": {"agree": 3, "disagree": 0}, "mean_difference": 0.24, "mean_absolute_difference_as_percent_of_the_mean_size": 27.7, "mean_absolute_difference_in_changes_between_members_as_percent_of_their_mean_size": 82.1}, "CCSD(T) against ωB97M-V": {"on_each_member's_sign": {"agree": 2, "disagree": 0}, "on_each_pair's_order": {"agree": 1, "disagree": 0}, "mean_difference": 0.285, "mean_absolute_difference_as_percent_of_the_mean_size": 32.0, "mean_absolute_difference_in_changes_between_members_as_percent_of_their_mean_size": 72.2}}}, {"quantity": "the peak of the total cross section for ionisation by electrons, in Å²", "methods_and_checks": ["The binary-encounter-Bethe (BEB) model, on PySCF's Hartree–Fock orbitals with its threshold moved to DFT's ionisation energy, or on G₀W₀'s levels from ωB97X-D3(BJ). Both have core potentials beyond Ne. On 1 measured peak cross section of a transition metal's compound, BEB on Hartree–Fock's levels is off by 0.30 Å² (2.0%), but that is too few to judge."], "members": [{"member": "WCp", "note": "The sextet of WCp lies too close to its quartet to be sure of its spin. WCp keeps 1 imaginary mode, of up to 73i cm⁻¹, which pushing the atoms that way didn't remove.", "BEB on Hartree–Fock's levels": 17.6, "BEB on G₀W₀'s levels": 20.0}, {"member": "WCp(CO)", "note": "The methods disagree on the spin of WCp(CO): the doublet is lower in B2GP-PLYP-D3(BJ), by up to 0.29 eV. The relaxed WCp(CO) is taken as the sextet in every method.", "BEB on Hartree–Fock's levels": 18.3, "BEB on G₀W₀'s levels": 21.3}, {"member": "WCp(CO)2", "note": "The methods disagree on the spin of WCp(CO)2: the doublet is lower in r²SCAN-D4 and B2GP-PLYP-D3(BJ), by up to 0.10 eV. The relaxed WCp(CO)2 is taken as the quartet in every method. ", "BEB on Hartree–Fock's levels": 20.6, "BEB on G₀W₀'s levels": 24.1}], "agreement": {"BEB on G₀W₀'s levels against BEB on Hartree–Fock's levels": {"on_each_member's_sign": {"agree": 3, "disagree": 0}, "on_each_pair's_order": {"agree": 3, "disagree": 0}, "mean_difference": 2.97, "mean_absolute_difference_as_percent_of_the_mean_size": 15.8, "mean_absolute_difference_in_changes_between_members_as_percent_of_their_mean_size": 36.7}}}, {"quantity": "the mean static electronic polarisability, in Å³", "methods_and_checks": ["ωB97M-V without its VV10 term, in PySCF, with all electrons in x2c-TZVPPall and diffuse functions. The polarisability is the electronic part alone, from the dipole in small static fields. The check that follows covers only the members that are marked as within it. On 16 measured polarisabilities (of hydrides, halides, three metallocenes and OsO4), ωB97M-V is off by a mean of 0.31 Å³ (3.6%), which passes the limit of 6% that was set beforehand, as do its trends."], "members": [{"member": "WCp", "note": "The sextet of WCp lies too close to its quartet to be sure of its spin. WCp keeps 1 imaginary mode, of up to 73i cm⁻¹, which pushing the atoms that way didn't remove.", "ωB97M-V": 18.2}, {"member": "WCp(CO)", "note": "The methods disagree on the spin of WCp(CO): the doublet is lower in B2GP-PLYP-D3(BJ), by up to 0.29 eV. The relaxed WCp(CO) is taken as the sextet in every method.", "ωB97M-V": 16.7}, {"member": "WCp(CO)2", "note": "The methods disagree on the spin of WCp(CO)2: the doublet is lower in r²SCAN-D4 and B2GP-PLYP-D3(BJ), by up to 0.10 eV. The relaxed WCp(CO)2 is taken as the quartet in every method. ", "ωB97M-V": 18.6}]}]}